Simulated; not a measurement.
{"formula": "CaY2Au", "space_group": "Cmcm", "property": "orbital make-up of the electronic states", "method": {"name": "r²SCAN, with Löwdin's projections of the states", "program": "our DFT code", "known_error": "In our tests on 61 crystals, our DFT code and VASP agreed within 0.05 eV on a centre and 1 point on a share nine times in ten, but another choice of orbitals often changes a share by 10 to 60% of itself, and typically moves a centre by 0.1 eV, or by 0.3 for an early metal's d and 0.7 for a metal's p."}, "notes": ["Our DFT code projects the states on free atoms' orbitals, made orthogonal by Löwdin's method, and our own script averages over energy, so counts and shares are approximate.", "A shell's centre is the mean energy of the middle 80% of its filled states, over all its element's atoms, and its marks are the means around their 10% and 90% points. Its count includes its share of the bonds, so a formally empty shell has one too.", "Energies are from the Fermi level, and states are counted down to −12 eV, or −17 for Y 4d. A shell may have gaps between its marks, so its centre is a mean and needn't be a level. Weight in a distant band can pull a mark far out, and the centre too.", "Densities of states are of both spins, and are converged to about 5%, except beside narrow peaks and in dips. Those at the Fermi level are averaged over about 0.1 eV, so beside a steep edge they take in its tail.", "The rest of the states lies in shells that aren't named, such as most elements' outer s, or in no orbital, as between the atoms. Most metals' empty p shells aren't projected on, so their neighbours' counts and shares take in part of that weight.", "The empty d shell of Ca is projected on for the shares, and not for the counts.", "The d shells of Ca and Y are wide enough to take in part of the neighbours' states, so their weight in the filled states and at the Fermi level can be too high.", "These states are calculated without spin–orbit coupling, which would split Au 5d.", "The remaining notes are on the crystal's structure and ground state.", "r²SCAN can give a metal moments that are too large, or that the real one lacks, and can choose the wrong order."], "values": {"filled_shells": {"Y 4d": {"electrons_per_atom": 2.2, "centre_eV": -1.25, "lower_mark_eV": -4.8, "upper_mark_eV": -0.1}, "Au 5d": {"electrons_per_atom": 9.6, "centre_eV": -5.08, "lower_mark_eV": -5.3, "upper_mark_eV": -4.8}}, "states_at_the_fermi_level_per_eV_per_atom": 0.79, "mean_states_per_eV_per_atom_in_ranges_from_the_fermi_level": {"−1.5 to 0 eV": 0.77, "−0.3 to 0 eV": 1.2, "0 to 0.3 eV": 0.63, "0 to 1.5 eV": 1.14}, "shares_at_the_fermi_level_percent": {"Y 4d": 58, "Ca 3d": 13, "Au 5d": 1, "the rest": 28}, "states_at_the_fermi_level_per_eV_per_atom_of_its_element": {"Ca 3d": 0.42, "Y 4d": 0.9, "Au 5d": 0.042}}, "structure": {"cell": {"a": 3.89, "b": 12.824, "c": 9.639}, "sites": [["Ca", "4c", 0, 0.0649, 0.25], ["Y", "8f", 0, 0.3548, 0.0587], ["Au", "4c", 0, 0.7552, 0.25]], "relaxed_in": "r²SCAN", "starting_structure": "a calculated one from the Alexandria database"}, "ground_state": {"method": "r²SCAN", "program": "our DFT code", "energy_above_hull_meV_per_atom": 87, "magnetic_order": "ferromagnetic"}, "notes_on_the_results": {"notes": ["Within 1.5 eV of the Fermi level the density of states, per eV and atom and averaged over about 0.1 eV, is highest (1.66) at +0.80 eV. Within 1.5 eV of the Fermi level it is lowest (0.48) at −1.40 eV."]}, "run_times": {"this_property": ["Our DFT code, r²SCAN single point with density of states, 2 runs (8 atoms, 400 k-points, 2,268-point k-mesh for the density of states, spin-polarised): 1.8 to 2.4 min each on 16 vCPUs (Intel Xeon).", "Of these, the runs added for the analysis of the shells (methods run: r²SCAN) used 29 vCPU-minutes.", "Of these, the runs added for the analysis of the Fermi level (methods run: r²SCAN) used 39 vCPU-minutes.", "A calculation may also rest on runs that weren't added for it."]}}